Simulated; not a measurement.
{"formula": "NaV4O10", "space_group": "P-1", "property": "band gap", "method": {"name": "HSE06, without phonons or spin–orbit coupling", "program": "dft", "known_error": "In our tests on seven magnetic oxides of Ti or V, HSE06's gap was 0.9 to 2.2 eV wider than the measured one."}, "notes": ["Those differ slightly, which adds to the error of any difference between the runs, and can by itself fail a check.", "The least direct gap is taken within one spin.", "HSE06's band edges were sought on its k-mesh, at points where the ground state's bands lie at or near their edges, and where its own levels pointed to a narrower gap. So a place that symmetry doesn't fix is usually taken from those bands, and is only rough.", "HSE06 can hold up moments and open a false gap in a compound that is really a metal, as many with one d electron or a mixed valence are.", "Coordinates of k are in the reciprocal axes of the conventional cell.", "The remaining notes are on the crystal's structure and ground state.", "r²SCAN+U can choose the wrong magnetic order, or give one to a crystal that really has none.", "A U can give moments to a compound with one d electron that really has none, as it does the metal SrVO₃, and VO₂, whose ions really pair.", "With a U, an order of the d orbitals can distort a crystal far more than it really does."], "caution": "The crystal's structure or ground state is in some doubt; see the notes after the results.", "values": {"band_gap_eV": 1.79, "gap_type": "between opposite spins", "valence_top_at": "zone-boundary point k = (0.5, 0, 0)", "conduction_bottom_at": "Γ", "least_direct_gap_eV": 1.85, "least_direct_gap_at": "near k = (0.38, −0.42, 0.26)", "sizes_of_the_largest_moments_within_atomic_spheres_μB": {"V": 0.65}}, "structure": {"cell": {"a": 6.091, "b": 7.244, "c": 9.467, "alpha": 96.73, "beta": 97.4, "gamma": 107.37}, "sites": [["Na", "2i", 0.2013, 0.2491, 0.0007], ["V", "2i", 0.0068, 0.4016, 0.6656], ["V", "2i", 0.0077, 0.9036, 0.6695], ["V", "2i", 0.4172, 0.2557, 0.6628], ["V", "2i", 0.4204, 0.7553, 0.6658], ["O", "2i", 0.019, 0.9391, 0.8415], ["O", "2i", 0.0322, 0.4257, 0.8365], ["O", "2i", 0.0573, 0.1625, 0.6159], ["O", "2i", 0.057, 0.6523, 0.6245], ["O", "2i", 0.3078, 0.688, 0.3969], ["O", "2i", 0.3181, 0.1876, 0.3996], ["O", "2i", 0.333, 0.4764, 0.628], ["O", "2i", 0.3347, 0.9824, 0.6382], ["O", "2i", 0.4819, 0.309, 0.8343], ["O", "2i", 0.4973, 0.7901, 0.8362]], "relaxed_in": "r²SCAN+U (U = 1 eV on V)", "starting_structure": "a calculated one from the Alexandria database"}, "ground_state": {"method": "r²SCAN+U", "program": "dft", "energy_above_hull_meV_per_atom": 15, "band_gap_eV": 0.65, "magnetic_order": "ferromagnetic", "kind_of_order_is_decided_in_this_method": false}, "notes_on_the_results": {"notes": ["The valence top is in the majority spin, and the conduction bottom in the other.", "The remaining notes are on the crystal's structure and ground state.", "The crystal's relaxation began in space group C2/m with 15 atoms in the primitive cell, and didn't keep that symmetry.", "The magnetic order is undecided, since the orders that were compared may have ended in different structures or states."]}, "run_times": {"this_property": ["HSE06 single point with band energies (30 atoms, 24 k-points, bands at 6 k-points, spin-polarised): 3.2 min on 16 vCPUs (Intel Xeon).", "PBEsol+U single point (30 atoms, 8 k-points, spin-polarised): 38 s on 4 vCPUs (Intel Xeon).", "PBEsol+U single point (30 atoms, 8 k-points, spin-polarised): 7 s on 16 vCPUs (Intel Xeon).", "PBEsol+U search for the lowest filling of the orbitals (30 atoms, 8 k-points, spin-polarised, light settings): 2.9 min on 4 vCPUs (Intel Xeon).", "HSE06 single point with band energies (30 atoms, 24 k-points, bands at 6 k-points, spin-polarised): 19 min on 16 vCPUs (Intel Xeon).", "Together these used 6.2 vCPU-hours."]}}